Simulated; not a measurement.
{"formula": "TlHCl4", "space_group": "C2/c", "property": "electric field gradients and quadrupole couplings", "method": {"name": "r²SCAN+rVV10", "program": "dft", "known_error": "In our tests on 74 crystals, 83 quadrupole couplings of various elements lay typically 10% from the measured ones, and within 25% four times in five, though small ones can be far off."}, "notes": ["The gradients are for atoms at rest. Vzz is the tensor's principal value of largest size. A coupling is the size of eQVzz/h, for the isotope's tabulated quadrupole moment Q (Stone, IAEA, INDC(NDS)-0833, 2021). A site's number counts its element's sites in the structure's order.", "Spin–orbit coupling is left out, which can move the gradients at and beside Tl. In our tests it moved some heavy elements' by next to nothing, and Bi's in Bi₂Se₃ by over half.", "We haven't compared a gradient at Tl with measurement, so the known error doesn't cover it.", "Our tests had no ²H.", "The remaining notes are on the crystal's structure and ground state.", "The gap of a halide in r²SCAN+rVV10 is typically 25 to 35% too narrow, by our tests."], "values": {"sites": {"Tl": {"Vzz_1e21_V_per_m2": -7.16, "asymmetry": 0.06}, "H": {"Vzz_1e21_V_per_m2": 0.54, "asymmetry": 0.03, "isotope": "2H", "quadrupole_coupling_size_MHz": 0.037, "highest_NQR_line_MHz": 0.028}, "Cl1": {"Vzz_1e21_V_per_m2": -15.3, "asymmetry": 0.67, "Vzz_axis": "at 90° to the line to its nearest atom, an H", "isotope": "35Cl", "quadrupole_coupling_size_MHz": 30.2, "highest_NQR_line_MHz": 16.2}, "Cl2": {"Vzz_1e21_V_per_m2": -15.1, "asymmetry": 0.56, "Vzz_axis": "at 90° to its shortest bond (to Tl)", "isotope": "35Cl", "quadrupole_coupling_size_MHz": 29.8, "highest_NQR_line_MHz": 15.6}}}, "structure": {"cell": {"a": 5.78, "b": 17.74, "c": 6.568, "beta": 94.7}, "sites": [["Tl", "4e", 0, 0.0557, 0.25], ["H", "4e", 0, 0.6532, 0.25], ["Cl", "8f", 0.2297, 0.3424, 0.8912], ["Cl", "8f", 0.2474, 0.0528, 0.593]], "relaxed_in": "r²SCAN+rVV10", "starting_structure": "a calculated one from the Alexandria database"}, "ground_state": {"method": "r²SCAN+rVV10", "program": "dft", "energy_above_hull_meV_per_atom": 54, "magnetic_order": "none"}, "notes_on_the_results": {"notes": ["By Löwdin's projections, Cl1's p orbital along the axis of Vzz holds 1.96 electrons, and the two across it 1.68 each on average; Cl2's p orbital along the axis of Vzz holds 1.95 electrons, and the two across it 1.70 each on average. These counts move charge from anions to cations, so they compare only between sites with like neighbours, and to about 0.03 electron. In our tests such counts followed large changes of a gradient, but not always those of about 10%."]}, "run_times": {"this_property": ["r²SCAN+rVV10 single point with electric field gradients (12 atoms, 108 k-points): 8 s on 16 vCPUs (Intel Xeon).", "r²SCAN+rVV10 single point (12 atoms, 108 k-points): 10 s on 16 vCPUs (Intel Xeon).", "Together these used 4.8 vCPU-minutes."]}}